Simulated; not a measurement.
{"formula": "RbIF4", "space_group": "C2/c", "property": "Bader charges", "method": {"name": "r²SCAN, with Bader's analysis of the density", "program": "our DFT code", "known_error": "In our tests on over 100 crystals, our DFT code's and VASP's mean charges of an element differed by 0.01 e in the median, and by about 0.3 e at most, in perchlorates, where our DFT code's match a calculation with all the electrons."}, "notes": ["A Bader charge is not an oxidation state: in a salt it's usually smaller, and in an alloy it also counts how the atoms share the space.", "Our own script averages the atoms' charges, and gives any maximum of the density on a bond between two like atoms of a non-metal or metalloid to those atoms.", "The values leave out spin–orbit coupling.", "The remaining notes are on the crystal's structure and ground state.", "The gap of a halide in r²SCAN is typically 25 to 35% too narrow, by our tests."], "caution": "The crystal's structure or ground state is in some doubt; see the notes after the results.", "structure": {"cell": {"a": 10.698, "b": 4.763, "c": 9.466, "beta": 97.92}, "sites": [["Rb", "4e", 0, 0.245, 0.25], ["I", "4c", 0.25, 0.25, 0], ["F", "8f", 0.0611, 0.2458, 0.9272], ["F", "8f", 0.2743, 0.4514, 0.3533]], "relaxed_in": "r²SCAN", "starting_structure": "a calculated one from the Alexandria database"}, "values": {"mean_charges_e": {"Rb": 0.93, "I": 1.89, "F": -0.7}, "mean_basin_volumes_Å3": {"Rb": 26.4, "I": 24.6, "F": 17.0}}, "ground_state": {"method": "r²SCAN", "program": "our DFT code", "energy_above_hull_meV_per_atom": 26, "magnetic_order": "none"}, "notes_on_the_results": {"notes": ["The remaining notes are on the crystal's structure and ground state.", "The crystal's relaxation moved far from the starting structure."]}, "run_times": {"this_property": ["Our DFT code, r²SCAN single point with Bader charges (12 atoms, 180 k-points): 30 s on 4 vCPUs (Intel Xeon)."]}}